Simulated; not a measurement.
{"formula": "Sr3MoO6", "space_group": "P2_1/c", "property": "point defect", "of": {"defect": "Pm on Sr's site", "site_is_one_of": [["Sr", "2a", 0, 0, 0], ["Sr", "4e", 0.2598, 0.0532, 0.7453]]}, "method": {"name": "HSE06 supercell at one k-point, with the atoms held where r²SCAN left them after a search in PBEsol, and corrected for its size, with the 4f electrons of Pm held in the core, as many as Pm³⁺ has", "program": "VASP 6.6.1, with our DFT code for the band gap and the permittivities, and pydefect 0.10.1 for the correction", "known_error": "This sort of defect wasn't checked systematically, but donors' levels deeper than 0.1 eV were 0.3 eV from measured ones on average, and anion vacancies' 0.5 eV; any level at which the 4f shell of Pm gains or loses an electron is missing, and so is any charge that needs one."}, "notes": ["Charges from +1 to −1 were calculated, in a supercell of 80 atoms whose images lie 11.6 Å apart. There, at one mean-value k-point, away from Γ, VASP relaxed eleven defect structures with PBEsol, and then, with r²SCAN, the best at each charge that the defect held. A relaxation stops, often at its first step in the second functional, once it is predicted to gain under 4 meV more in the first or 8 meV in the second, and that gain is counted. One that runs out of steps may have up to 50 meV left. The size correction (after Kumagai and Oba) uses a static permittivity of 21 to 29 by axis.", "Only the nearest neighbours are listed, so longer bonds may be left out.", "In such a compound of Mo, HSE06's gap may be too wide as well as too narrow, and the levels' depths err with it.", "The remaining notes are on the crystal's structure and ground state.", "The gap in r²SCAN is typically 20 to 30% too narrow, by our tests."], "caution": "Some of these results are doubtful; see the notes after them.", "values": {"host_band_gap_eV": 3.69, "stable_charges": [1, 0], "further_charges_may_be_stable": true, "transition_levels": [{"charges": "+1/0", "above_valence_band_eV": null, "below_conduction_band_eV": null}]}, "structure": {"cell": {"a": 5.809, "b": 6.07, "c": 10.154, "beta": 124.84}, "sites": [["Sr", "2a", 0, 0, 0], ["Sr", "4e", 0.2598, 0.0532, 0.7453], ["Mo", "2d", 0.5, 0, 0.5], ["O", "4e", 0.1805, 0.0465, 0.2828], ["O", "4e", 0.2752, 0.6727, 0.0449], ["O", "4e", 0.3989, 0.2369, 0.0646]], "relaxed_in": "r²SCAN", "starting_structure": "a calculated one from the Alexandria database"}, "ground_state": {"method": "r²SCAN", "program": "our DFT code", "energy_above_hull_meV_per_atom": 13, "magnetic_order": "none"}, "notes_on_the_results": {"notes": ["VASP then ran HSE06 on three of the defect's structures and on the perfect cell, with the atoms held. Those are the states that were stable in r²SCAN or might become so, and the hybrid hasn't tested any other charge. The valence-band top is the perfect cell's highest level, moved by r²SCAN's step from its k-point to the true top, and the gap of 3.7 eV is HSE06's by our DFT code.", "As the Fermi level rises through the gap, the defect's charge goes from +1 to 0. (+1/0) isn't settled: at a charge of 0, the study in r²SCAN, with self-interaction taken out, traps its electron, and the hybrid binds it less than that study does, and by under 0.6 eV if at all, on a structure from that study. It isn't known whether the defect can turn negative.", "Counting from the valence-band top, the study from r²SCAN's energies, in the same gap, has (+1/0) at 3.05 eV. That study's energy at a charge of 0 isn't plain r²SCAN's, whose self-interaction tends to spread a carrier. The trapped electron's energy is taken from its orbital, as calculated in the same structure without that carrier.", "At a charge of +1, it has 6 O at 2.33 to 2.36 Å, where Sr had 6 O at 2.42 to 2.48 Å.", "With self-interaction taken out, the study in r²SCAN traps an electron 0.65 eV from the conduction-band bottom, at a charge of 0. Methods can differ by half an eV or more on such a carrier, even on one structure.", "It didn't settle on every site, so a lower one may have been missed. The 4f electrons of Pm are held in the core, so any band edge, level or trapping that they would bring is left out. At a charge of −1 the extra electrons spread widely from each of the search's usual starting structures that settled in PBEsol, whose conduction band lies too low. So four distorted starting structures were relaxed again at a k-point where that band lies 0.10 eV higher. None gave a settled structure with those electrons localised in the gap. A DX centre isn't ruled out.", "These further numbers aren't settled. A state at a charge of 0 isn't counted, since a carrier is bound less than in r²SCAN with its self-interaction taken out. If it is counted, then by HSE06's own states, at +1 and 0, (+1/0) lies 0.33 eV below the conduction-band bottom.", "No starting structure put a second electron into the first one's distortion, so a state with two may lie lower than any here, which would deepen its level or add one.", "The remaining notes are on the crystal's structure and ground state.", "The crystal lies 13 meV per atom above another structure of this formula, one built by analogy with a form of Sr₃WO₆, in space group P1."]}, "run_times": {"this_property": ["Our DFT code, r²SCAN single point (20 atoms, 36 k-points): 10 s on 4 vCPUs (AMD EPYC).", "Our DFT code, HSE06 single point with band energies (20 atoms, 36 k-points, bands at 5 k-points): 2.2 min on 16 vCPUs (AMD EPYC).", "Our DFT code, r²SCAN single point with band energies (20 atoms, 64 k-points, bands at 4 k-points): 16 s on 4 vCPUs (AMD EPYC).", "Our DFT code, r²SCAN DFPT Γ-point phonons, permittivity and Born charges with their ground state (20 atoms, 60 k-points, further k-points of its own for the field's response): 72 s on 16 vCPUs (AMD EPYC).", "pydefect, finite-size charge corrections, 17 runs: 2 to 3 s each on 4 vCPUs (AMD EPYC), summing to 44 s.", "Its runs, timed or not, include those on the perfect crystal, and the semilocal search for the defect's structures."]}}